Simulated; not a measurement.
{"formula": "Pt2Cu5Au2", "space_group": "C2/m", "property": "Bader charges", "method": {"name": "r²SCAN, with Bader's analysis of the density", "program": "our DFT code", "known_error": "In our tests on over 100 crystals, our DFT code's and VASP's mean charges of an element differed by 0.01 e in the median, and by about 0.3 e at most, in perchlorates, where our DFT code's match a calculation with all the electrons."}, "notes": ["A Bader charge is not an oxidation state: in a salt it's usually smaller, and in an alloy it also counts how the atoms share the space.", "Our own script averages the atoms' charges, and gives any maximum of the density on a bond between two like atoms of a non-metal or metalloid to those atoms.", "Electrons between the atoms, as in an electride, count as an atom's unless the density has a maximum there.", "The values leave out spin–orbit coupling."], "structure": {"cell": {"a": 14.646, "b": 2.755, "c": 6.332, "beta": 98.9}, "sites": [["Pt", "4i", 0.104, 0, 0.3841], ["Cu", "2a", 0, 0, 0], ["Cu", "4i", 0.2792, 0, 0.3466], ["Cu", "4i", 0.4508, 0, 0.3116], ["Au", "4i", 0.3341, 0, 0.961]], "relaxed_in": "r²SCAN", "starting_structure": "a calculated one from the Alexandria database"}, "values": {"mean_charges_e": {"Pt": -0.49, "Cu": 0.29, "Au": -0.23}, "mean_basin_volumes_Å3": {"Pt": 17.3, "Cu": 11.2, "Au": 17.8}}, "ground_state": {"method": "r²SCAN", "program": "our DFT code", "energy_above_hull_meV_per_atom": 81, "magnetic_order": "none"}, "notes_on_the_results": {"notes": ["The remaining notes are on the crystal's structure and ground state.", "The crystal's relaxation began in space group P-1 with 9 atoms in the primitive cell, and ended within 0.03 Å of the higher symmetry of space group C2/m."]}, "run_times": {"this_property": ["Our DFT code, r²SCAN single point with Bader charges (9 atoms, 720 k-points): 49 s on 16 vCPUs (Intel Xeon)."]}}